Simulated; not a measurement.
{"formula": "K3PrDy2O6", "space_group": "C2/m", "property": "relaxed structure and formation energy", "method": {"name": "r²SCAN", "program": "our DFT code", "known_error": "On compounds of trivalent lanthanides with 4f in the core in our tests, it missed measured volumes by 1.5% and five formation enthalpies by 0.1 eV per atom on average. Its competing phases and elements may have used any of our builds. Put on one zero, their energies agreed within 0.13 meV per atom in nine of ten, but about one magnetic run in fifty ended in another state."}, "notes": ["A learned potential took the relaxation's first steps, and DFT finished it. No distortion of lower symmetry was looked for, except any that an order of spins or orbitals brings, so the crystal may be unstable against one.", "The hull is built from a list of measured and predicted phases of these elements, in the same method. Most of those were relaxed by a learned potential and then loosely by DFT, which in a few left the potential's cell as it was.", "A label such as K1 counts that element's sites, in the structure's order.", "The formation energy is relative to bcc K, double hcp Pr, hcp Dy (taken without spin, though weak 5d moments would lower that metal by about 20 meV per atom in r²SCAN with 4f frozen) and O₂ molecules.", "Our list of phases has no other structure of this formula, so none was compared.", "Pr and Dy are calculated as trivalent, with their 4f electrons held in the core, so those moments and levels are left out. Their PAW files are pslibrary's, regenerated with an added f projector that was set by agreement with VASP.", "Holding 4f in the core leaves false steps in formation energy from one lanthanide to the next. In our tests against measurement, and relative to La₂O₃, the sesquioxides in plain r²SCAN are bound too weakly by 0.4 eV for each Pr, 0.25 for Nd and 0.1 for Sm, and too strongly by up to 0.1 for Tb to Er and 0.2 for Tm. Gd's and Lu's, with 4f in the valence, are 0.15 and 0.2 too weak on that scale. The steps are smaller in alloys. The energy above the hull mostly cancels these steps. A frozen 4f shell overstates the lanthanides' contraction. In our r²SCAN tests against measured cells, insulators' volumes were typically 2% too large with Pr or Nd and 1 to 2% too small with Dy to Tm, against 0.5% too large with Y, La or Lu. Pr's filled 4f level can really lie above the anions' bands, and narrow the gap greatly. Pr₂O₃'s measured optical gap is 3.9 eV (quoted by Boust et al., arXiv:2110.00400), while in our test HSE06 gave 5.3 with Pr's 4f shell frozen.", "The gap in r²SCAN is usually too narrow, unless a real 4f level lies inside it."], "values": {"formation_energy_eV_per_atom": -2.944, "energy_above_hull_meV_per_atom": 9, "band_gap_eV": 4.27, "gap_is_direct": false, "least_direct_gap_eV": 4.36, "density_g_per_cm3": 5.63, "volume_Å3_per_atom": 16.71, "magnetic_order_without_4f_moments": "none", "dimensions_of_bonding": 3, "is_polar": false, "nearest_neighbours_Å": {"Dy–O": 2.31, "Pr–O": 2.42, "K–O": 2.74}, "neighbours": {"K1": "6 O (2 at 2.74 and 4 at 2.84 Å) [KO₆ octahedron, angles 76 to 104°]", "K2": "6 O (2 at 2.74, 2 at 2.84 and 2 at 2.85 Å) [KO₆ octahedron, angles 76 to 105°]", "Pr": "6 O at 2.42 Å [PrO₆ octahedron, angles 81 to 99°]", "Dy": "6 O at 2.31 Å [DyO₆ octahedron, angles 81 to 97°]", "O1": "2 Dy at 2.31 Å, 1 Pr at 2.42 Å and 3 K (1 at 2.74 and 2 at 2.85 Å)", "O2": "2 Dy at 2.31 Å, 1 Pr at 2.42 Å and 3 K (1 at 2.74 and 2 at 2.84 Å)"}, "shortest_distances_of_other_pairs_Å": {"K–K": 3.5, "Dy–Dy": 3.52, "Pr–Dy": 3.52, "K–Dy": 3.71, "K–Pr": 3.72}, "lowest_mixture_of_other_formulas": [{"formula": "KDyO2", "space_group": "R-3m", "share_of_atoms": 0.667, "formation_energy_eV_per_atom": -3.037, "structure_is_from": "the Materials Project"}, {"formula": "KPrO2", "space_group": "R-3m", "share_of_atoms": 0.333, "formation_energy_eV_per_atom": -2.785, "structure_is_from": "the Materials Project"}], "energy_above_that_mixture_meV_per_atom": 9}, "structure": {"cell": {"a": 6.102, "b": 10.57, "c": 6.541, "beta": 108.11}, "sites": [["K", "2a", 0, 0, 0], ["K", "4g", 0, 0.3315, 0], ["Pr", "2d", 0, 0.5, 0.5], ["Dy", "4h", 0, 0.1666, 0.5], ["O", "4i", 0.2158, 0, 0.6891], ["O", "8j", 0.2364, 0.3265, 0.6886]], "relaxed_in": "r²SCAN", "before_relaxation": {"source": "a calculated one from the Alexandria database", "space_group": "C2/m", "cell": {"a": 6.149, "b": 10.652, "c": 6.609, "beta": 108.06}, "sites": [["K", "2a", 0, 0, 0], ["K", "4g", 0, 0.3315, 0], ["Pr", "2d", 0, 0.5, 0.5], ["Dy", "4h", 0, 0.1667, 0.5], ["O", "4i", 0.2168, 0, 0.6877], ["O", "8j", 0.2353, 0.3272, 0.6873]]}}, "notes_on_the_results": {"notes": ["Through its 6 O, Pr shares edges with 6 Dy. Through its 6 O, Dy shares edges with 3 Pr and 3 Dy. That count leaves out K.", "No moments survive from a start with parallel spins.", "The band gap is indirect, from Γ to the zone-boundary point k = (0, 1, 0). The least direct gap lies at the zone-boundary point k = (0.5, 0.5, −0.5). Here k is in the reciprocal axes of the conventional cell."]}, "run_times": {"relaxation_and_ground_state": ["The learned potential PET-OMat, first guess at the structure, which DFT may not use (12 atoms): 9 s on 4 vCPUs (AMD EPYC).", "Our DFT code, r²SCAN single point, 2 runs (12 atoms): 23 s (48 k-points, spin-polarised) and 35 s (192 k-points) on 4 vCPUs (Intel Xeon).", "Our DFT code, r²SCAN relaxation (12 atoms, 48 k-points, 6 steps): 20 s on 4 vCPUs (Intel Xeon).", "Our DFT code, r²SCAN single point with band energies (12 atoms, 45 k-points, bands at 118 k-points): 11 s on 16 vCPUs (Intel Xeon).", "Our DFT code, r²SCAN single point with band energies, 2 runs (12 atoms, 45 k-points): 18 s (bands at 27 k-points) and 22 s (bands at 64 k-points) on 4 vCPUs (Intel Xeon).", "Together these used 11 vCPU-minutes."]}}